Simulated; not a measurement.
{"formula": "Sr2NF", "space_group": "Fd-3m", "property": "Seebeck coefficient against doping and temperature", "of": {"carriers": "electrons"}, "method": {"name": "Boltzmann equation at a constant relaxation time, on r²SCAN's bands with spin–orbit coupling", "program": "The DFT code and BoltzTraP2 26.3.1"}, "notes": ["BoltzTraP2 interpolated the bands from 34 k-points that symmetry leaves distinct, and misses further points near the edges by about 1 meV.", "Each mass is that of one parabolic band with as many electrons and the same conductivity or Seebeck coefficient.", "While one sign of carrier conducts, the coefficient depends on how the relaxation time changes with energy, and not on its length. The second set of values has scattering in proportion to the density of states, which in doped crystals missed measurements by more, nearly always falling short, and sometimes had the wrong sign.", "Doping only moves the Fermi level in the static crystal's bands, which is crude at 10²¹ per cm³. Phonon drag and polarons are left out, and whether the crystal can be so doped or so heated isn't calculated.", "The remaining notes are on the crystal's structure and ground state.", "The gap in r²SCAN is typically 20 to 30% too narrow, by our tests."], "caution": "Some of these results are doubtful; see the notes after them.", "structure": {"origin_choice": 2, "cell": {"a": 10.644}, "sites": [["Sr", "32e", 0.2411, 0.2411, 0.2411], ["N", "16c", 0, 0, 0], ["F", "16d", 0.5, 0.5, 0.5]], "relaxed_in": "r²SCAN", "starting_structure": "a calculated one from the Open Quantum Materials Database"}, "values": {"net_doping_per_cm3": [1e+18, 1e+19, 1e+20, 1e+21], "seebeck_coefficient_microvolt_per_K": {"300 K": [-377, -189, -58, null], "600 K": [-470, -275, -111, null], "900 K": [-529, -333, -158, null]}, "seebeck_coefficient_with_scattering_by_density_of_states_microvolt_per_K": {"300 K": [-324, -144, -31, null], "600 K": [-414, -222, -65, null], "900 K": [-466, -271, -96, null]}, "conductivity_over_relaxation_time_1e18_per_ohm_m_s": {"300 K": [0.067, 0.66, 5.8, null], "600 K": [0.062, 0.62, 5.6, null], "900 K": [0.058, 0.57, 5.3, null]}, "fermi_level_above_the_conduction_band_bottom_eV": {"300 K": [-0.05, 0.02, 0.18, null], "600 K": [-0.15, -0.03, 0.16, null], "900 K": [-0.28, -0.1, 0.13, null]}, "conductivity_mass_in_electron_masses": {"300 K": [0.42, 0.43, 0.48, null], "600 K": [0.45, 0.46, 0.5, null], "900 K": [0.49, 0.49, 0.53, null]}, "seebeck_mass_in_electron_masses": {"300 K": [0.4, 0.41, 0.43, null], "600 K": [0.41, 0.42, 0.44, null], "900 K": [0.44, 0.44, 0.47, null]}, "highest_power_factor_over_relaxation_time_1e10_W_per_m_K2_s": {"300 K": 2.5, "600 K": 11, "900 K": 27}, "doping_at_that_power_factor_per_cm3": {"300 K": 2e+19, "600 K": 7e+20, "900 K": 7e+20}, "seebeck_coefficient_at_that_power_factor_microvolt_per_K": {"300 K": -133, "600 K": -62, "900 K": -93}, "with_a_coefficient_of_at_least_100_microvolt_per_K": {"highest_power_factor_over_relaxation_time_1e10_W_per_m_K2_s": {"600 K": 7.0, "900 K": 18}, "doping_at_that_power_factor_per_cm3": {"600 K": 7e+19, "900 K": 4e+20}, "seebeck_coefficient_at_that_power_factor_microvolt_per_K": {"600 K": -133, "900 K": -100}}, "gap_of_these_bands_eV": 1.74}, "ground_state": {"method": "r²SCAN", "program": "dft", "energy_above_hull_meV_per_atom": 0, "magnetic_order": "none"}, "notes_on_the_results": {"notes": ["The bands have a gap of 1.74 eV, against a gap of 1.75 eV without spin–orbit coupling.", "Within 0.3 eV of their bottom, the conduction bands have minima at Γ (one valley).", "A null Seebeck coefficient at one doping is where the Fermi level would lie over 0.5 eV beyond the gap, which wasn't calculated.", "The highest power factor is sought among the dopings of 10¹⁷ to 10²¹ per cm³ that give the coefficient the carriers' own sign, and leave the Fermi level within 0.5 eV of the gap. At 600 and 900 K it is still rising at one of those limits. At 600 and 900 K its coefficient is under 100 μV/K in size, so the carriers' own conduction of heat would leave a poor thermoelectric."], "on_the_method": {"known_error": "In our only tests with gaps over 1 eV in r²SCAN, on three oxides and TiCoSb, whose gaps reach 2.2 eV, it fell short of all 14 measured coefficients, typically by a third."}}, "run_times": {"this_property": ["r²SCAN+SOC single point with band energies, 3 runs (16 atoms, 3×3×3 k-mesh): from 7 s (bands at 10 k-points) to 23 s (bands at 42 k-points) on 16 vCPUs (AMD EPYC), summing to 41 s.", "BoltzTraP2, band interpolation and Boltzmann transport (16 atoms, 16 bands, 34 irreducible k-points): 5 s on 4 vCPUs (Intel Xeon).", "BoltzTraP2, band interpolation and search for valleys (16 atoms, 16 bands, 34 irreducible k-points): 2 s on 4 vCPUs (Intel Xeon).", "Together these used 11 vCPU-minutes."]}}